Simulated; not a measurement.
{"material": "LaAl₀.₅Lu₀.₅O₃/KTa₀.₅Sb₀.₅O₃ on GdScO₃(001)", "family": "junctions of perovskite oxides", "design": {"substrate": "GdScO3", "face": "001", "first": "LaAl0.5Lu0.5O3", "second": "KTa0.5Sb0.5O3"}, "junction": "LaAl₀.₅Lu₀.₅O₃/KTa₀.₅Sb₀.₅O₃ on GdScO₃(001)", "structure": "perovskite", "substrate": "GdScO₃", "face": "(001)", "method": {"program": "dft", "version": "0.2.0 for most permittivities and relaxations of superlattices", "settings": "PAW at 520 eV. Each layer is relaxed in r²SCAN as a strained bulk crystal. Its band edges are those of a dielectric-dependent hybrid, which is PBE0 with its share of exact exchange set once to the inverse of the layer's electronic permittivity in r²SCAN. r²SCAN adds the shifts from a finer k-mesh and from spin–orbit coupling. The potentials at the atoms of an r²SCAN superlattice line up the two layers, whose middles are held while the interfaces relax, and the barriers are the mean of its two interfaces'."}, "check_against_measurements": {"summary": "The barrier for holes was compared with five measured junctions (Schafranek et al., 2011; Treske et al., 2015; Baniecki et al., 2017; Kim et al., 2019; Hoffmann et al., 2026), which are too few for a verdict. Two of the five are photoemission values that their authors think 0.3 and 0.4 eV too small, and two more junctions were left out since laboratories disagree. Its mean error was 0.58 eV in a value, more than the measured values' mean size of 0.34 eV, and 0.43 eV in a change between two junctions, which beats predicting no change (0.73 eV) only through one of the five. Two barriers calculated as 1.1 eV were measured as 0.16 and 0.30 eV, and one calculated as −0.54 eV as 0.15 eV. HSE06, which hadn't been chosen beforehand, did better on the same five, with 0.37 eV in a value and 0.16 eV in a change. The barrier for electrons did worse than predicting no change, with a mean error of 1.2 eV on six junctions, whose values were derived from valence offsets and gaps, or from tunnelling fits that their authors call underestimates (Kim et al., 2017 and 2019; Cho et al., 2021). Alloys and the gaps are unchecked.", "properties": {"barrier for holes": {"bar": "missed, with too few cases, an error in a change of 0.43 eV, against a bar of 0.35 and 0.73 for predicting no change, and an error in a value of 0.58 eV, against a bar of 0.17", "least_change_taken_as_resolved": "0.75 eV"}}, "failed": {"barrier for electrons": "an error in a change of 0.83 eV, against a bar of 0.13 and 0.27 for predicting no change"}}, "warnings": "An alloy is one small ordered cell, the interfaces are undoped, and the atoms don't vibrate. Whether a layer could be grown, or would relax its strain, separate or take another structure, is untested. Each bulk layer keeps a centre of inversion, so a ferroelectric is calculated unpolarised. The superlattice's free planes can polarise. In five junctions with a titanate, barring their moves in the plane changed the r²SCAN line-up by up to 0.05 eV. Relaxed in the DFT code's r²SCAN, eleven alloys' lattice constants lay from 0.1% below to 0.8% above the interpolated ones, so an alloy's strains can be out by that much. Two B cations in equal amounts are in rock-salt order, whose gap may be far from a random alloy's. The layers share an AO plane at one interface and a BO₂ plane at the other, and the barriers are the mean of the two. Those planes leave no charge even where the cations' valences differ, so any electron gas is left out.", "definitions": "The barrier for electrons is the second layer's conduction edge less the first's, and that for holes is the first's valence edge less the second's. Of the four methods, the last is the result, and the only one that the check against measurements speaks of. The substrate only sets the lattice in the plane. Strain is positive under tension, against a lattice that in an alloy is interpolated linearly between calculated ones.", "barriers_from_the_first_layer_into_the_second_eV": {"r²SCAN": {"electrons": -1.836, "holes": 0.506}, "HSE06": {"electrons": -2.049, "holes": 0.407}, "dielectric-dependent hybrid": {"electrons": -2.008, "holes": 0.502}, "that hybrid with spin–orbit coupling": {"electrons": -2.022, "holes": 0.628}}, "calculated_alignment": "staggered (type II)", "layers": [{"material": "LaAl₀.₅Lu₀.₅O₃", "is_an_ordered_model_of_an_alloy": true, "strains_along_the_cell_vectors_in_the_plane_percent": [-0.67, -0.67], "principal_strains_in_the_plane_percent": [-0.67, -0.67], "strain_along_the_growth_percent": 1.07, "mean_bonds_A": {"Al–O": 1.927, "Lu–O": 2.172}, "warning": "The spin–orbit shift of a valence edge with Lu 4f in it is r²SCAN's, and is too large. In LaLuO₃ the DFT code gives 0.21 eV in r²SCAN, and 0.04 eV in the hybrid itself.", "mean_B_O_B_angles_degrees": {"in the plane": 152.9, "across the plane": 152.4}, "electronic_permittivity_r2scan": 4.42, "share_of_exact_exchange": 0.226, "orbitals_of_the_edges_r2scan": {"valence": {"O 2p": 0.79, "Lu 4f": 0.172, "La 5p": 0.017, "La 5d": 0.014}, "conduction": {"O 2s": 0.009, "O 2p": 0.013, "Lu 5d": 0.119, "La 5d": 0.175, "La 4f": 0.681}}, "gap_eV": {"r²SCAN": 4.757, "HSE06": 6.151, "dielectric-dependent hybrid": 6.675, "that hybrid with spin–orbit coupling": 6.55}, "structure_before_relaxing_A": {"symbols": ["O", "O", "O", "O", "O", "O", "O", "O", "O", "O", "O", "O", "Al", "Lu", "Lu", "Al", "La", "La", "La", "La"], "cell": [[5.601, 0.0, 0.0], [0.0, 5.601, 0.0], [0.0, 0.0, 8.006416]], "positions": [[1.260225, 1.540275, -0.200179], [4.060725, 1.260225, 0.200179], [1.540275, 4.340775, -0.200179], [4.340775, 4.060725, 0.200179], [0.280024, 0.0, 2.001604], [2.520476, 2.8005, 2.001604], [1.260225, 1.540275, 4.203387], [4.060725, 1.260225, 3.803029], [1.540275, 4.340775, 4.203387], [4.340775, 4.060725, 3.803029], [-0.280024, 0.0, 6.004812], [3.080524, 2.8005, 6.004812], [0.0, 0.0, 0.0], [2.8005, 2.8005, 0.0], [0.0, 0.0, 4.003208], [2.8005, 2.8005, 4.003208], [2.8005, 0.0, 2.001604], [0.0, 2.8005, 2.001604], [2.8005, 0.0, 6.004812], [0.0, 2.8005, 6.004812]]}, "structure_after_relaxing_A": {"symbols": ["O", "O", "O", "O", "O", "O", "O", "O", "O", "O", "O", "O", "Al", "Lu", "Lu", "Al", "La", "La", "La", "La"], "cell": [[5.601, 0.0, 0.0], [0.0, 5.601, 0.0], [0.101773, 0.0, 8.059576]], "positions": [[1.189885, 1.531036, 7.683855], [4.102544, 1.112475, 0.374087], [1.600229, 4.488525, 7.685489], [4.512888, 4.069964, 0.375722], [0.504719, 0.107416, 1.891608], [2.346668, 2.907916, 2.13818], [1.352931, 1.688025, 4.403875], [3.939498, 1.269464, 3.654067], [1.763275, 4.331536, 4.40551], [4.349842, 3.912975, 3.655701], [5.198054, -0.107416, 6.167968], [3.356105, 2.693084, 5.921396], [0.0, -0.0, 0.0], [2.8005, 2.8005, -0.0], [0.050886, -0.0, 4.029788], [2.851386, 2.8005, 4.029788], [2.880313, -0.176118, 2.029999], [-0.028926, 2.624382, 1.999789], [2.82246, 0.176118, 6.029577], [0.130699, 2.976618, 6.059787]]}}, {"material": "KTa₀.₅Sb₀.₅O₃", "is_an_ordered_model_of_an_alloy": true, "strains_along_the_cell_vectors_in_the_plane_percent": [-0.43, -0.43], "principal_strains_in_the_plane_percent": [-0.43, -0.43], "strain_along_the_growth_percent": 0.04, "mean_bonds_A": {"Ta–O": 1.983, "Sb–O": 1.983}, "mean_B_O_B_angles_degrees": {"in the plane": 180.0, "across the plane": 180.0}, "electronic_permittivity_r2scan": 4.17, "share_of_exact_exchange": 0.24, "orbitals_of_the_edges_r2scan": {"valence": {"O 2p": 1.0}, "conduction": {"O 2s": 0.206, "O 2p": 0.142, "Ta 6s": 0.008, "Ta 5d": 0.266, "Sb 5s": 0.376}}, "gap_eV": {"r²SCAN": 3.426, "HSE06": 4.509, "dielectric-dependent hybrid": 5.168, "that hybrid with spin–orbit coupling": 5.156}, "structure_before_relaxing_A": {"symbols": ["O", "O", "O", "O", "O", "O", "O", "O", "O", "O", "O", "O", "Ta", "Sb", "Sb", "Ta", "K", "K", "K", "K"], "cell": [[5.601, 0.0, 0.0], [0.0, 5.601, 0.0], [0.0, 0.0, 7.974432]], "positions": [[1.260225, 1.540275, -0.199385], [4.060725, 1.260225, 0.199385], [1.540275, 4.340775, -0.199385], [4.340775, 4.060725, 0.199385], [0.280017, 0.0, 1.993608], [2.520483, 2.8005, 1.993608], [1.260225, 1.540275, 4.186601], [4.060725, 1.260225, 3.787831], [1.540275, 4.340775, 4.186601], [4.340775, 4.060725, 3.787831], [-0.280017, 0.0, 5.980824], [3.080517, 2.8005, 5.980824], [0.0, 0.0, 0.0], [2.8005, 2.8005, 0.0], [0.0, 0.0, 3.987216], [2.8005, 2.8005, 3.987216], [2.8005, 0.0, 1.993608], [0.0, 2.8005, 1.993608], [2.8005, 0.0, 5.980824], [0.0, 2.8005, 5.980824]]}, "structure_after_relaxing_A": {"symbols": ["O", "O", "O", "O", "O", "O", "O", "O", "O", "O", "O", "O", "Ta", "Sb", "Sb", "Ta", "K", "K", "K", "K"], "cell": [[5.601, 0.0, 0.0], [0.0, 5.601, 0.0], [-0.001168, 0.0, 7.95692]], "positions": [[1.399314, 1.400486, 7.956862], [4.200513, 1.400492, 5.2e-05], [1.399319, 4.200508, 7.956868], [4.200517, 4.200514, 5.8e-05], [-0.000241, -2.8e-05, 1.988482], [2.800156, 2.800472, 1.989978], [1.399429, 1.400008, 3.978512], [4.200399, 1.400014, 3.978402], [1.399433, 4.200986, 3.978518], [4.200403, 4.200992, 3.978408], [5.600072, 2.8e-05, 5.968438], [2.799675, 2.800528, 5.966942], [-0.0, -0.0, 0.0], [2.8005, 2.8005, -0.0], [-0.000584, -0.0, 3.97846], [2.799916, 2.8005, 3.97846], [2.800227, -2.1e-05, 1.989227], [-0.000311, 2.800479, 1.989233], [2.799604, 2.1e-05, 5.967693], [-0.000857, 2.800521, 5.967687]]}}], "superlattice": {"thicknesses_A": {"KTa₀.₅Sb₀.₅O₃": 21.9, "LaAl₀.₅Lu₀.₅O₃": 26.2}, "atoms_held": [1, 3, 6, 8, 11, 14, 17, 20, 23, 26, 29, 31, 34, 36, 39, 42, 45, 48, 51, 53, 56, 59, 63, 66, 70, 73, 76, 79, 82, 85, 89, 92, 95, 98, 102, 105, 108, 111, 115, 118], "structure_before_relaxing_A": {"symbols": ["O", "O", "O", "O", "O", "O", "O", "O", "O", "O", "O", "O", "O", "O", "O", "O", "O", "O", "O", "O", "O", "O", "O", "O", "O", "O", "O", "O", "O", "O", "O", "O", "O", "Ta", "Ta", "Ta", "Sb", "Sb", "Sb", "Sb", "Sb", "Ta", "Ta", "Ta", "K", "K", "K", "K", "K", "K", "K", "K", "K", "K", "K", "O", "O", "O", "O", "O", "O", "O", "O", "O", "O", "O", "O", "O", "O", "O", "O", "O", "O", "O", "O", "O", "O", "O", "O", "O", "O", "O", "O", "O", "O", "O", "O", "O", "O", "O", "O", "O", "O", "O", "Al", "Al", "Al", "Lu", "Lu", "Lu", "Lu", "Lu", "Lu", "Lu", "Al", "Al", "Al", "La", "La", "La", "La", "La", "La", "La", "La", "La", "La", "La", "La", "La"], "cell": [[5.601, 0.0, 0.0], [0.0, 5.601, 0.0], [0.32755, 0.0, 48.075152]], "positions": [[1.728032, 1.400486, 48.075094], [1.399314, 1.400486, 7.956862], [1.398146, 1.400486, 15.913782], [4.199345, 1.400492, 7.956972], [4.198177, 1.400492, 15.913892], [1.728037, 4.200508, 48.0751], [1.399319, 4.200508, 7.956868], [1.398151, 4.200508, 15.913788], [4.199349, 4.200514, 7.956978], [4.198181, 4.200514, 15.913898], [5.600759, 5.600972, 1.988482], [5.599591, 5.600972, 9.945402], [5.598423, 5.600972, 17.902322], [2.800156, 2.800472, 1.989978], [2.798988, 2.800472, 9.946898], [2.79782, 2.800472, 17.903818], [1.399429, 1.400008, 3.978512], [1.398261, 1.400008, 11.935432], [1.397093, 1.400008, 19.892352], [4.200399, 1.400014, 3.978402], [4.199231, 1.400014, 11.935322], [4.198063, 1.400014, 19.892242], [1.399433, 4.200986, 3.978518], [1.398265, 4.200986, 11.935438], [1.397097, 4.200986, 19.892358], [4.200403, 4.200992, 3.978408], [4.199235, 4.200992, 11.935328], [4.198067, 4.200992, 19.892248], [5.600072, 2.8e-05, 5.968438], [5.598904, 2.8e-05, 13.925358], [2.799675, 2.800528, 5.966942], [2.798507, 2.800528, 13.923862], [2.797339, 2.800528, 21.880782], [0.0, -0.0, -0.0], [5.599832, -0.0, 7.95692], [5.598664, -0.0, 15.91384], [2.799332, 2.8005, 7.95692], [2.798164, 2.8005, 15.91384], [5.600416, -0.0, 3.97846], [5.599248, -0.0, 11.93538], [5.59808, -0.0, 19.8923], [2.799916, 2.8005, 3.97846], [2.798748, 2.8005, 11.93538], [2.79758, 2.8005, 19.8923], [2.800227, 5.600979, 1.989227], [2.799059, 5.600979, 9.946147], [2.797891, 5.600979, 17.903067], [5.600689, 2.800479, 1.989233], [5.599521, 2.800479, 9.946153], [5.598353, 2.800479, 17.903073], [2.799604, 2.1e-05, 5.967693], [2.798436, 2.1e-05, 13.924613], [5.600143, 2.800521, 5.967687], [5.598975, 2.800521, 13.924607], [5.597807, 2.800521, 21.881527], [1.110343, 1.531036, 23.520703], [1.212116, 1.531036, 31.580279], [1.313889, 1.531036, 39.639855], [4.124775, 1.112475, 24.270511], [4.226548, 1.112475, 32.330087], [4.328321, 1.112475, 40.389663], [4.102544, 1.112475, 0.374087], [1.520687, 4.488525, 23.522337], [1.62246, 4.488525, 31.581913], [1.724233, 4.488525, 39.641489], [4.535119, 4.069964, 24.272146], [4.636892, 4.069964, 32.331722], [4.738665, 4.069964, 40.391298], [4.512888, 4.069964, 0.375722], [0.52695, 0.107416, 25.788032], [0.628723, 0.107416, 33.847608], [0.730496, 0.107416, 41.907184], [2.368899, 2.907916, 26.034604], [2.470672, 2.907916, 34.09418], [2.572445, 2.907916, 42.153756], [1.375162, 1.688025, 28.300299], [1.476935, 1.688025, 36.359875], [1.578708, 1.688025, 44.419451], [3.961729, 1.269464, 27.550491], [4.063502, 1.269464, 35.610067], [4.165275, 1.269464, 43.669643], [1.785506, 4.331536, 28.301934], [1.887279, 4.331536, 36.36151], [1.989052, 4.331536, 44.421086], [4.372073, 3.912975, 27.552125], [4.473846, 3.912975, 35.611701], [4.575619, 3.912975, 43.671277], [5.118512, 5.493584, 22.004816], [5.220285, 5.493584, 30.064392], [5.322058, 5.493584, 38.123968], [5.423831, 5.493584, 46.183544], [3.378336, 2.693084, 29.81782], [3.480109, 2.693084, 37.877396], [3.581882, 2.693084, 45.936972], [5.623231, 0.0, 23.896424], [5.725004, 0.0, 31.956], [5.826777, 0.0, 40.015576], [2.822731, 2.8005, 23.896424], [2.924504, 2.8005, 31.956], [3.026277, 2.8005, 40.015576], [2.8005, 2.8005, -0.0], [5.674117, 0.0, 27.926212], [5.77589, 0.0, 35.985788], [5.877663, 0.0, 44.045364], [2.873617, 2.8005, 27.926212], [2.97539, 2.8005, 35.985788], [3.077163, 2.8005, 44.045364], [2.902544, 5.424882, 25.926423], [3.004317, 5.424882, 33.985999], [3.10609, 5.424882, 42.045575], [5.594305, 2.624382, 25.896213], [5.696078, 2.624382, 33.955789], [5.797851, 2.624382, 42.015365], [2.742918, 0.176118, 21.866425], [2.844691, 0.176118, 29.926001], [2.946464, 0.176118, 37.985577], [3.048237, 0.176118, 46.045153], [5.75393, 2.976618, 29.956211], [5.855703, 2.976618, 38.015787], [0.356476, 2.976618, 46.075363]]}, "structure_after_relaxing_A": {"symbols": ["O", "O", "O", "O", "O", "O", "O", "O", "O", "O", "O", "O", "O", "O", "O", "O", "O", "O", "O", "O", "O", "O", "O", "O", "O", "O", "O", "O", "O", "O", "O", "O", "O", "Ta", "Ta", "Ta", "Sb", "Sb", "Sb", "Sb", "Sb", "Ta", "Ta", "Ta", "K", "K", "K", "K", "K", "K", "K", "K", "K", "K", "K", "O", "O", "O", "O", "O", "O", "O", "O", "O", "O", "O", "O", "O", "O", "O", "O", "O", "O", "O", "O", "O", "O", "O", "O", "O", "O", "O", "O", "O", "O", "O", "O", "O", "O", "O", "O", "O", "O", "O", "Al", "Al", "Al", "Lu", "Lu", "Lu", "Lu", "Lu", "Lu", "Lu", "Al", "Al", "Al", "La", "La", "La", "La", "La", "La", "La", "La", "La", "La", "La", "La", "La"], "cell": [[5.601, 0.0, 0.0], [0.0, 5.601, 0.0], [0.32755, 0.0, 48.075152]], "positions": [[1.402145, 1.53209, 47.604889], [1.399314, 1.400486, 7.956862], [1.387809, 1.397275, 15.886118], [4.199345, 1.400492, 7.956972], [4.193482, 1.397083, 15.929533], [1.845797, 4.496478, 47.570893], [1.399319, 4.200508, 7.956868], [1.388303, 4.199652, 15.885132], [4.199349, 4.200514, 7.956978], [4.193259, 4.199656, 15.929504], [5.696054, 5.611974, 1.972701], [5.599591, 5.600972, 9.945402], [5.66203, 5.594392, 17.913492], [2.701057, 2.811431, 2.105957], [2.798988, 2.800472, 9.946898], [2.708521, 2.79697, 17.868039], [1.391511, 1.383141, 4.041402], [1.398261, 1.400008, 11.935432], [1.423869, 1.350557, 20.035099], [4.204895, 1.388154, 3.973026], [4.199231, 1.400014, 11.935322], [4.167184, 1.38151, 19.769887], [1.382308, 4.202721, 4.04322], [1.398265, 4.200986, 11.935438], [1.420863, 4.235176, 20.030521], [4.204666, 4.206593, 3.97357], [4.199235, 4.200992, 11.935328], [4.161345, 4.215265, 19.781657], [5.57936, -0.000389, 5.98758], [5.598904, 2.8e-05, 13.925358], [2.811547, 2.7999, 6.001008], [2.798507, 2.800528, 13.923862], [2.985102, 2.752276, 21.765895], [-0.089037, -0.003471, 0.019811], [5.599832, 0.0, 7.95692], [5.60131, -0.002234, 15.906216], [2.799332, 2.8005, 7.95692], [2.789112, 2.798482, 15.897413], [5.599399, -0.004351, 4.016655], [5.599248, 0.0, 11.93538], [5.572309, -0.001642, 19.902233], [2.783993, 2.796098, 4.001477], [2.798748, 2.8005, 11.93538], [2.820251, 2.806198, 19.860985], [2.786766, 5.582659, 2.080094], [2.799059, 5.600979, 9.946147], [2.785663, 5.60036, 17.866196], [5.57915, 2.773084, 2.077068], [5.599521, 2.800479, 9.946153], [5.592239, 2.796947, 17.883098], [2.799866, -0.002561, 5.99353], [2.798436, 2.1e-05, 13.924613], [5.593693, 2.798777, 5.993204], [5.598975, 2.800521, 13.924607], [5.636157, 2.830767, 21.988359], [1.316512, 1.365162, 23.70062], [1.212116, 1.531036, 31.580279], [1.319331, 1.528633, 39.619705], [4.228814, 1.117394, 24.182777], [4.226548, 1.112475, 32.330087], [4.33045, 1.117818, 40.35365], [3.917949, 1.019781, -0.019466], [1.59236, 4.470001, 23.664127], [1.62246, 4.488525, 31.581913], [1.7203, 4.481534, 39.623079], [4.524256, 4.142941, 24.273952], [4.636892, 4.069964, 32.331722], [4.7299, 4.074612, 40.359867], [4.584564, 3.915409, -0.020357], [0.517085, 0.065536, 25.856839], [0.628723, 0.107416, 33.847608], [0.728997, 0.104077, 41.826815], [2.409494, 2.91154, 26.06428], [2.470672, 2.907916, 34.09418], [2.576465, 2.905655, 42.100172], [1.387722, 1.700702, 28.308322], [1.476935, 1.688025, 36.359875], [1.565963, 1.677874, 44.301268], [3.975277, 1.270591, 27.562082], [4.063502, 1.269464, 35.610067], [4.16267, 1.267262, 43.606729], [1.812538, 4.344291, 28.313038], [1.887279, 4.331536, 36.36151], [1.972975, 4.328441, 44.306204], [4.409024, 3.900514, 27.570091], [4.473846, 3.912975, 35.611701], [4.574947, 3.903174, 43.619589], [5.293277, 5.585055, 21.837024], [5.221567, 5.493832, 30.08298], [5.322058, 5.493584, 38.123968], [5.468434, 5.520166, 46.029004], [3.389162, 2.694983, 29.828108], [3.480109, 2.693084, 37.877396], [3.520801, 2.688809, 45.843433], [5.722459, -0.025455, 24.001607], [5.725004, 0.0, 31.956], [5.82354, 0.000227, 39.97557], [2.859575, 2.776102, 23.94599], [2.924504, 2.8005, 31.956], [3.027484, 2.799957, 39.982697], [2.767855, 2.836162, -0.006622], [5.683433, 0.009617, 27.954884], [5.77589, 0.0, 35.985788], [5.882422, -0.008128, 43.919893], [2.899143, 2.80736, 27.94035], [2.97539, 2.8005, 35.985788], [3.058827, 2.804327, 43.970064], [2.917043, 5.444524, 25.924467], [3.004317, 5.424882, 33.985999], [3.098547, 5.423062, 41.980749], [5.638853, 2.657549, 25.887342], [5.696078, 2.624382, 33.955789], [5.804423, 2.623943, 41.95363], [2.76848, 0.077032, 22.074219], [2.852043, 0.181173, 29.931543], [2.946464, 0.176118, 37.985577], [3.048462, 0.21456, 45.91554], [5.761107, 2.982824, 29.952495], [5.855703, 2.976618, 38.015787], [0.292396, 2.961461, 45.929935]]}}, "run_times": ["r²SCAN relaxation of a strained layer in the DFT code, 4 runs (20 atoms): 31 to 64 s each on 16 vCPUs (AMD EPYC, Intel Xeon).", "r²SCAN bands and permittivity of a strained layer in the DFT code, 2 runs (20 atoms): 71 to 150 s each on 16 vCPUs (AMD EPYC, Intel Xeon).", "r²SCAN, HSE06, dielectric-dependent hybrid and spin–orbit levels of a strained layer in the DFT code, 2 runs (20 atoms): 215 to 224 s each on 16 vCPUs (Intel Xeon).", "r²SCAN relaxation of the superlattice (120 atoms): 369 s on 16 vCPUs (Intel Xeon)."]}